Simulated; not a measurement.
{"material": "amorphous C₅₇H₂₈Si₁₅ at 2.351 g/cm³", "family": "covalent amorphous films", "design": {"base": "C", "second": "H", "second_percent": 28, "third": "Si", "third_percent": 15, "fourth": null, "fourth_percent": 0, "packing": 92}, "nominal_atomic_percent": {"C": 57.0, "H": 28.0, "Si": 15.0}, "method": "One cell of this glass, which learned potentials quenched from the melt and DFT then relaxed. One cell's values scatter about the glass's. Springs hindered gas molecules from forming while it was hot, and where there is Si they also hinder any O from bonding to C or H. The density is an input. So fast a quench leaves far more dangling bonds than a real film has, and the composition may really crystallise or unmix. VASP then calculated the cells in r²SCAN+rVV10 at one k-point, without spin. A cell counts as relaxed if no force is over 0.15 eV/Å. A learned potential proposes how the ions follow a strain or a field, and directions in which it slides are pinned. That can leave one cell's modulus a fifth too high. The moduli are Voigt's averages, an upper bound. Neighbours are counted within 0.4 Å of the sum of their covalent radii but not across four-membered rings, and their means are over the atoms other than hydrogen. The mean bond length averages each kind of bond's median, and leaves out bonds to hydrogen. The formation energy is from the elements' crystals and molecules, whose runs had their own cutoff and k-meshes, with no correction. The electrons' responses are plain r²SCAN's. The spectrum is of independent electrons on a finer mesh, with the empty bands raised by HSE06's shift. The index is at 633 nm, from ε∞ in a finite field, with that spectrum's dispersion. A defect's absorption can pull a cell's index below √ε∞.", "check_against_measurements": {"summary": "Against measurements on deposited films, at their measured densities, this method's mean error, and its root-mean-square error in a change, were: Young's modulus 15% high and 31% (9 cases, and 4 with no value); index 31% high and 76% (10 cases, and 7 with no value); dielectric constant κ 4% low and 23% (13 cases, and 1 with no value). Over amorphous materials of all sorts, they were 1% high and 2% for 50 bond lengths, and 1% high and 13% for 53 coordination numbers. The index did no better than predicting no change. No formation energy or thermal conductivity was compared.", "properties": {"Young's modulus": {"bar": "missed, with an error in a change of 31%, against a bar of 22% and 143% for predicting no change", "least_change_taken_as_resolved": "37%"}, "dielectric constant κ": {"bar": "missed, with an error in a change of 23%, against a bar of 15% and 40% for predicting no change", "least_change_taken_as_resolved": "27%"}, "mean bond length": {"bar": "missed, with an error in a change of 2.7% among films, against a bar of 2% and 22% for predicting no change", "least_change_taken_as_resolved": "4%"}, "mean coordination number": {"bar": "missed, with an error in a change of 13% (15% among films), against a bar of 10% and 69% for predicting no change", "least_change_taken_as_resolved": "17%"}}, "failed": {"refractive index": "an error in a change of 76%, against a bar of 3.5% and 18% for predicting no change"}}, "atoms_in_the_cell": {"C": 69, "H": 34, "Si": 18}, "density_g_per_cm3": 2.351, "youngs_modulus_gpa": 202.899, "mean_coordination": 3.54, "mean_bond_length_angstrom": 1.685, "formation_energy_ev_per_atom": 0.305, "pressure_gpa": 5.765, "bulk_modulus_gpa": 140.476, "shear_modulus_gpa": 80.562, "hse06_gap_between_levels_at_gamma_ev": 0.397, "failures": ["It gave no response to a field. Its gap in r²SCAN is under 0.25 eV, which is too narrow for a finite field."], "structure_from_the_learned_potential": {"cubic_cell_side_angstrom": 9.888, "positions_angstrom": {"C": [[4.902, 3.201, 0.542], [8.213, 0.991, 1.403], [8.073, 2.064, 0.35], [4.462, 5.47, 9.064], [8.936, 5.26, 6.608], [9.486, 6.322, 4.225], [3.19, 5.364, 4.889], [7.686, 5.009, 2.762], [9.727, 8.325, 9.098], [4.939, 8.753, 8.489], [4.052, 0.483, 5.765], [5.333, 3.26, 8.982], [8.355, 0.343, 8.448], [9.115, 5.118, 3.461], [2.456, 3.758, 1.117], [3.408, 2.917, 0.42], [1.058, 4.335, 8.865], [0.35, 8.183, 6.519], [2.638, 3.949, 2.524], [4.515, 6.471, 2.547], [3.802, 7.558, 1.963], [8.099, 9.454, 0.877], [1.615, 4.646, 3.207], [3.809, 0.593, 0.128], [4.388, 4.146, 8.392], [2.918, 1.753, 9.788], [1.3, 7.351, 5.74], [4.894, 1.809, 5.98], [4.669, 9.547, 3.418], [0.906, 6.412, 4.72], [4.564, 3.458, 5.869], [4.342, 8.948, 2.034], [7.876, 6.39, 6.543], [5.818, 5.995, 8.511], [8.392, 2.7, 7.866], [0.19, 8.847, 2.875], [0.258, 4.621, 1.273], [6.968, 2.803, 4.298], [7.742, 3.367, 0.738], [3.673, 3.463, 3.429], [5.975, 4.127, 6.136], [7.139, 8.123, 3.699], [7.554, 3.635, 2.121], [2.759, 0.621, 6.584], [3.784, 9.799, 4.401], [4.965, 0.263, 9.131], [5.047, 7.045, 5.682], [0.431, 7.443, 0.262], [7.075, 1.201, 2.392], [1.54, 8.011, 1.049], [1.5, 1.431, 9.473], [2.657, 7.25, 1.228], [0.539, 8.078, 7.871], [6.738, 5.214, 3.911], [6.773, 4.125, 4.836], [1.293, 4.215, 0.467], [9.128, 8.831, 5.769], [1.887, 5.424, 4.357], [3.677, 3.841, 7.126], [0.358, 4.728, 2.626], [7.229, 2.571, 2.968], [8.733, 9.225, 9.409], [3.478, 0.023, 1.293], [2.193, 0.259, 1.988], [2.636, 7.347, 6.1], [3.634, 6.525, 5.597], [1.283, 9.165, 1.902], [8.257, 1.668, 8.89], [3.878, 4.079, 4.644]], "H": [[6.174, 1.216, 1.761], [2.965, 1.193, 7.482], [3.023, 4.665, 6.876], [0.039, 5.715, 6.537], [1.412, 7.475, 8.088], [5.45, 2.542, 1.195], [3.031, 2.985, 7.32], [4.981, 1.024, 8.369], [2.97, 8.088, 6.805], [1.518, 5.263, 8.496], [3.804, 5.796, 3.013], [5.916, 0.432, 9.639], [4.907, 1.801, 7.067], [2.055, 1.131, 2.619], [5.309, 8.884, 1.503], [8.078, 7.049, 7.398], [1.349, 0.361, 9.484], [9.175, 1.156, 1.904], [2.588, 6.225, 0.881], [2.336, 9.583, 6.954], [3.96, 8.286, 8.655], [1.214, 1.754, 8.469], [0.651, 7.986, 3.358], [2.76, 9.459, 4.266], [1.569, 3.559, 8.308], [7.029, 9.355, 0.657], [0.765, 6.523, 9.694], [0.794, 1.897, 0.268], [3.639, 6.154, 8.841], [1.814, 2.557, 4.786], [9.236, 4.943, 0.809], [8.786, 1.027, 4.009], [9.523, 7.109, 0.952], [4.202, 2.544, 3.198]], "Si": [[7.814, 9.766, 6.754], [8.792, 4.08, 5.142], [5.811, 6.791, 3.911], [9.115, 2.09, 6.274], [5.088, 5.186, 1.023], [6.469, 9.831, 3.7], [6.628, 1.391, 5.411], [8.375, 8.192, 2.243], [6.634, 3.287, 7.718], [5.329, 8.836, 6.6], [1.36, 1.413, 5.592], [9.825, 0.04, 4.392], [8.25, 7.408, 5.013], [6.224, 7.586, 9.28], [7.31, 4.898, 9.48], [6.113, 5.907, 6.723], [9.13, 4.373, 8.225], [7.29, 6.329, 1.324]]}}, "structure_relaxed_by_dft": {"cubic_cell_side_angstrom": 9.888, "positions_angstrom": {"C": [[4.922, 3.221, 0.491], [8.217, 0.984, 1.422], [8.074, 2.057, 0.358], [4.461, 5.5, 9.088], [8.884, 5.154, 6.497], [9.467, 6.375, 4.105], [3.162, 5.37, 4.863], [7.687, 5.0, 2.769], [9.708, 8.317, 9.1], [4.895, 8.737, 8.529], [4.05, 0.419, 5.79], [5.356, 3.283, 8.916], [8.324, 0.332, 8.454], [9.088, 5.098, 3.447], [2.456, 3.792, 1.057], [3.416, 2.929, 0.392], [1.032, 4.401, 8.82], [0.331, 8.158, 6.517], [2.621, 3.98, 2.474], [4.503, 6.477, 2.565], [3.795, 7.569, 1.987], [8.106, 9.443, 0.903], [1.592, 4.653, 3.164], [3.825, 0.615, 0.146], [4.397, 4.189, 8.36], [2.926, 1.762, 9.779], [1.274, 7.35, 5.714], [4.804, 1.799, 5.941], [4.676, 9.552, 3.443], [0.887, 6.443, 4.663], [4.497, 3.455, 5.846], [4.36, 8.963, 2.059], [7.877, 6.329, 6.487], [5.85, 5.973, 8.51], [8.428, 2.696, 7.869], [0.243, 8.907, 2.902], [0.238, 4.635, 1.234], [7.185, 2.866, 4.414], [7.72, 3.352, 0.731], [3.646, 3.481, 3.389], [5.893, 4.127, 6.1], [7.127, 8.145, 3.714], [7.559, 3.614, 2.142], [2.786, 0.542, 6.643], [3.779, 9.721, 4.432], [4.968, 0.265, 9.141], [5.033, 7.044, 5.693], [0.429, 7.478, 0.298], [7.103, 1.217, 2.434], [1.546, 8.077, 1.058], [1.502, 1.458, 9.441], [2.638, 7.284, 1.25], [0.512, 8.034, 7.876], [6.696, 5.201, 3.916], [6.624, 4.151, 4.798], [1.285, 4.247, 0.417], [9.124, 8.837, 5.772], [1.852, 5.429, 4.331], [3.635, 3.855, 7.123], [0.33, 4.735, 2.586], [7.316, 2.586, 3.007], [8.7, 9.205, 9.412], [3.518, 0.066, 1.327], [2.234, 0.326, 2.021], [2.611, 7.336, 6.093], [3.611, 6.52, 5.598], [1.307, 9.25, 1.911], [8.263, 1.658, 8.898], [3.834, 4.082, 4.615]], "H": [[6.186, 1.265, 1.817], [3.004, 1.147, 7.522], [2.95, 4.66, 6.882], [0.0, 5.55, 6.305], [1.367, 7.395, 8.087], [5.482, 2.557, 1.135], [3.028, 2.982, 7.377], [5.003, 1.025, 8.371], [2.937, 8.063, 6.818], [1.486, 5.337, 8.454], [3.786, 5.787, 3.009], [5.916, 0.413, 9.667], [4.817, 1.81, 7.029], [2.109, 1.169, 2.699], [5.326, 8.877, 1.533], [8.101, 6.976, 7.353], [1.345, 0.384, 9.404], [9.195, 1.149, 1.904], [2.543, 6.264, 0.891], [2.349, 9.52, 7.042], [3.893, 8.311, 8.699], [1.22, 1.842, 8.454], [0.722, 8.044, 3.376], [2.777, 9.305, 4.314], [1.519, 3.626, 8.233], [7.023, 9.313, 0.745], [0.782, 6.55, 9.759], [0.794, 1.897, 0.263], [3.66, 6.204, 8.845], [1.988, 2.48, 4.85], [9.219, 4.961, 0.765], [8.832, 1.057, 4.043], [9.53, 7.136, 0.993], [4.147, 2.538, 3.168]], "Si": [[7.792, 9.785, 6.729], [8.854, 3.913, 5.042], [5.791, 6.812, 3.929], [9.289, 2.068, 6.349], [5.084, 5.219, 1.026], [6.476, 9.87, 3.739], [6.612, 1.474, 5.49], [8.434, 8.178, 2.292], [6.6, 3.044, 7.577], [5.325, 8.79, 6.648], [1.446, 1.366, 5.649], [9.855, 0.062, 4.421], [8.256, 7.403, 4.999], [6.202, 7.584, 9.299], [7.319, 4.912, 9.457], [6.098, 5.889, 6.712], [9.107, 4.396, 8.176], [7.311, 6.31, 1.334]]}}, "run_times": ["melt and quenches on learned NEPs in LAMMPS, and an anneal on PET-MAD-S 1.6, 6 runs (121 to 123 atoms): 8,488 to 9,180 s each on 4 vCPUs (AMD EPYC).", "r²SCAN+rVV10 relaxation in VASP, 5 runs (121 to 123 atoms): 341 to 577 s each on 16 vCPUs (AMD EPYC, Intel Xeon).", "r²SCAN response to a field in VASP, with no result, 3 runs: 57 to 111 s each on 16 vCPUs (AMD EPYC).", "r²SCAN+rVV10 elastic constants in VASP, 5 runs (121 to 123 atoms): 804 to 1,715 s each on 16 vCPUs (AMD EPYC).", "HSE06 levels in VASP, 4 runs (121 to 123 atoms): 53 to 522 s each on 16 vCPUs (AMD EPYC, Intel Xeon).", "r²SCAN optical spectrum in VASP, 4 runs (121 to 123 atoms): 281 to 674 s each on 16 vCPUs (AMD EPYC).", "r²SCAN response to a field in VASP (121 atoms): 1,137 s on 16 vCPUs (Intel Xeon).", "r²SCAN+rVV10 force constants in VASP (121 atoms): 1,129 s on 16 vCPUs (AMD EPYC)."]}